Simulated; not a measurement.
{"formula": "K2Ca(CO3)2", "space_group": "R-3m", "property": "the elastic constants, and the bulk, shear and Young's moduli", "method": {"name": "small strains, starting from the crystal as relaxed in vdW-DF3-opt2", "program": "VASP 6.6.1", "run_in": "vdW-DF3-opt2", "as_run": ["VASP strained the relaxed crystal, in vdW-DF3-opt2."], "by_quantity": ["bulk modulus: vdW-DF3-opt2, Hill's mean"], "in_general": "The cell is strained slightly along each independent direction, its atoms are relaxed, and the elastic constants are read from the stresses, in the ground state's own method and magnetic order. The moduli are Hill's means for a dense polycrystal at 0 K. They say how a perfect crystal gives at first, and nothing of when it yields or breaks. Our DFT code, VASP or ABINIT gives the forces and stresses, and our own scripts fit the constants to them. Outside our DFT code they also relax the atoms, and they correct VASP's stress for its cutoff."}, "notes": ["VASP strained the relaxed crystal, in vdW-DF3-opt2."], "caution": "Some of these results are doubtful; see the notes after them.", "values": {"bulk_modulus_in_GPa": 54, "shear_modulus_in_GPa": 23, "Young's_modulus_in_GPa": 61}, "structure": {"cell": {"a": 5.385, "c": 17.773}, "sites": [["K", "6c", 0, 0, 0.2095], ["Ca", "3a", 0, 0, 0], ["C", "6c", 0, 0, 0.4128], ["O", "18h", 0.1389, 0.8611, 0.5867]], "relaxed_in": "vdW-DF3-opt2", "starting_structure": "a measured one from the Crystallography Open Database"}, "notes_on_the_results": {"notes": ["Elastic constants in GPa (atoms relaxed under strains of about 1%, x along a and y in the plane of a and b): C₁₁ = 130, C₁₂ = 42.9, C₁₃ = 33.3, C₃₃ = 54.6, C₄₄ = 12.6, C₁₄ = −4.5.", "A polycrystal, by Hill's mean: bulk modulus 53.9 GPa, shear modulus 23.3 GPa, Young's modulus 61.0 GPa, Poisson's ratio 0.31. The crystal is so anisotropic that the mean is only a rough guide, since Reuss's and Voigt's bounds put the shear modulus between 19.1 and 27.4 GPa."]}, "run_times": {"this_calculation": ["The learned potential PET-OMat, finite-difference Hessian to precondition DFT's relaxation, 5 runs (11 atoms): 11 to 13 s each on 4 vCPUs (AMD EPYC), summing to 62 s.", "VASP, vdW-DF3-opt2 relaxation in a fixed cell for the elastic constants, 5 runs (11 atoms, 196 k-points): from 99 s (2 steps) to 6.5 min (4 steps) on 16 vCPUs (AMD EPYC), summing to 19 min.", "Together these used 5.2 vCPU-hours."]}}